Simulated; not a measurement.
{"formula": "BaHgSe2", "space_group": "Pmc2_1", "property": "relaxed structure and ground state", "method": {"name": "PBE", "program": "dft", "in_general": "The crystal is relaxed with density functional theory in a plane-wave PAW code, using PBE, a GGA functional, with spin. DFT starts from a learned potential's guess (PET-MAD or PET-OMat) where that lies near the starting structure, and from the starting structure too where the guess goes far. A few collinear magnetic orders are tried wherever a moment survives, and the relaxation keeps the starting symmetry unless such an order lowers it. All this is at 0 K, for perfectly ordered crystals, without zero-point energy, spin–orbit coupling, a Hubbard U or long-range dispersion forces."}, "values": {"volume_Å3_per_atom": 32.38, "density_g_per_cm3": 6.36, "formation_energy_eV_per_atom": -1.175, "band_gap_eV": 0.92, "least_direct_gap_eV": 0.96, "magnetic_order": "none"}, "structure": {"cell": {"a": 4.434, "b": 15.14, "c": 7.717}, "sites": [["Ba", "2a", 0, 0.1009, 0], ["Ba", "2a", 0, 0.3903, 0.3256], ["Hg", "2b", 0.5, 0.1433, 0.5074], ["Hg", "2b", 0.5, 0.3528, 0.8429], ["Se", "2a", 0, 0.2253, 0.6216], ["Se", "2b", 0.5, 0.0172, 0.2764], ["Se", "2b", 0.5, 0.2609, 0.1122], ["Se", "2b", 0.5, 0.4706, 0.6154]], "relaxed_in": "PBE", "starting_structure": "a measured one from the Crystallography Open Database", "before_relaxation": {"space_group": "Pmc2_1", "cell": {"a": 4.358, "b": 14.881, "c": 7.59}, "sites": [["Ba", "2a", 0, 0.1017, 0], ["Ba", "2a", 0, 0.3917, 0.322], ["Hg", "2b", 0.5, 0.1423, 0.5058], ["Hg", "2b", 0.5, 0.3504, 0.8371], ["Se", "2a", 0, 0.2247, 0.6183], ["Se", "2b", 0.5, 0.0166, 0.2766], ["Se", "2b", 0.5, 0.2608, 0.1106], ["Se", "2b", 0.5, 0.4703, 0.612]]}}, "measured": ["Measured at 153 K: a = 4.358 Å, b = 14.881 Å and c = 7.590 Å (Li et al., Journal of the American Chemical Society, 2016; COD 4125072). The relaxed volume is 5.2% larger. In the measured cell, the relaxed fractional coordinates put every atom within 0.05 Å of its measured place."], "notes_on_the_results": {"notes": ["Relaxed BaHgSe₂: space group Pmc2_1, 16 atoms in the primitive cell, 32.38 Å³ per atom, 6.36 g/cm³", "Neighbours: Ba1 has 7 Se (4 at 3.33, 2 at 3.40 and 1 at 3.47 Å). Ba2 has 7 Se (2 at 3.38, 3 at 3.39 and 2 at 3.46 Å). Hg1 has 4 Se (1 at 2.61, 2 at 2.69 and 1 at 3.20 Å) [HgSe₄, with angles of 84, 98, 111 and 124°; 1 more Se at 3.53 Å]. Hg2 has 5 Se (2 at 2.50 and 3 at 3.40 Å, the nearest two 168° apart). Se1 has 4 Hg (2 at 2.69 and 2 at 3.40 Å, the nearest two 111° apart) and 2 Ba at 3.39 and 3.47 Å. Se2 and Se4 have 2 Hg (1 at 2.50 to 2.61 and 1 at 3.20 to 3.40 Å) and 4 Ba at 3.33 to 3.46 Å. Se3 has 1 Hg at 2.50 Å and 4 Ba (2 at 3.39 and 2 at 3.40 Å).", "Formation energy: −1.175 eV per atom, from bcc Ba (space group Im-3m), bcc Hg (space group Im-3m; PBE puts this form 12 meV per atom lower than α-Hg) and trigonal Se (space group P3_121).", "Magnetism: no moments survive from a start with parallel spins.", "Band gap (PBE): 0.92 eV, indirect, from a point near k = (0.05, 0, 0) to the zone-boundary point k = (0, 0.5, 0). At their nearest, the two edges' k-points lie 0.22 Å⁻¹ apart. The least direct gap is 0.96 eV, at the zone-boundary point k = (0, 0.5, 0). Here k is in the reciprocal axes of the conventional cell."]}, "run_times": {"this_calculation": ["PBE single point, 2 runs (16 atoms): 32 s (80 k-points) and 55 s (24 k-points, spin-polarised) on 4 vCPUs.", "PBE relaxation (16 atoms, 24 k-points, 7 steps): 42 s on 4 vCPUs (AMD EPYC).", "PBE single point with band energies (16 atoms, 40 k-points, bands at 70 k-points): 28 s on 16 vCPUs (AMD EPYC).", "PBE single point with band energies, 2 runs (16 atoms, 40 k-points): 44 s (bands at 14 k-points) and 56 s (bands at 17 k-points) on 4 vCPUs (AMD EPYC).", "Together these used 23 vCPU-minutes."]}}